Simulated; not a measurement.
{"formula": "Li3Cu2Ge2", "space_group": "R-3m", "property": "plasma frequency and Fermi velocity", "method": {"name": "r²SCAN", "program": "The DFT code and BoltzTraP2 26.3.1", "known_error": "In our tests on 28 metals, its plasma frequencies missed the measured ones by 13% in the median and were mostly too high, most of all in the magnets Fe and FeSn, at 1.7 and 2.6 times the measured."}, "notes": ["BoltzTraP2 interpolated the bands from 1794 irreducible k-points. The sums over the Fermi surface are at 300 K, without spin–orbit coupling. The plasma frequency is Drude's, unscreened. All electrons are taken to have one mean free path λ, which isn't calculated. Correlations that make electrons heavier are left out."], "values": {"plasma_frequency_eV": 5.94, "rms_fermi_velocity_1e5_m_per_s": 8.87, "resistivity_times_mean_free_path_1e-16_ohm_m2": 12.9, "lowest_plasma_frequency_eV": 5.35, "highest_plasma_frequency_eV": 6.22, "resistivity_times_mean_free_path_along_best_axis_1e-16_ohm_m2": 11.9, "resistivity_times_mean_free_path_along_worst_axis_1e-16_ohm_m2": 15.3}, "structure": {"cell": {"a": 4.171, "c": 18.777}, "sites": [["Li", "3a", 0, 0, 0], ["Li", "6c", 0, 0, 0.1404], ["Cu", "6c", 0, 0, 0.276], ["Ge", "6c", 0, 0, 0.415]], "relaxed_in": "r²SCAN", "starting_structure": "a calculated one from the Alexandria database"}, "ground_state": {"method": "r²SCAN", "program": "dft", "energy_above_hull_meV_per_atom": 7, "magnetic_order": "none"}, "notes_on_the_results": {"notes": ["The plasma frequency is 6.22 eV in the ab plane and 5.35 along c, with a root mean square of 5.94. On their own k-mesh, these sums have 0.23 states per eV and atom at the Fermi level.", "The resistivity times λ is 11.9 × 10⁻¹⁶ Ω m² in the ab plane and 15.3 along c, with a harmonic mean of 12.9."]}, "run_times": {"this_property": ["r²SCAN single point with band energies, 2 runs (7 atoms, 500 k-points): 6 s (bands at 98 k-points) and 6 s (bands at 264 k-points) on 4 vCPUs (AMD EPYC).", "r²SCAN single point with band energies, 5 runs (7 atoms, 500 k-points): from 5 s (bands at 663 k-points) to 9 s (bands at 320 k-points) on 16 vCPUs, summing to 34 s.", "BoltzTraP2, band interpolation and Boltzmann transport, 4 runs (7 atoms, 5 bands): from 14 s (264 irreducible k-points) to 39 s (1,794 irreducible k-points) on 4 vCPUs (AMD EPYC), summing to 91 s.", "Together these used 16 vCPU-minutes."]}}